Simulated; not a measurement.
{"formula": "SrNi(CN)4·5H2O", "space_group": "C2/m", "property": "spin–orbit splittings at the band edges", "method": {"name": "r²SCAN with spin–orbit coupling", "program": "dft", "known_error": "In our tests on 11 semiconductors with no atom heavier than tellurium, r²SCAN's split-off energies were typically 5% under the measured ones (in Carrier and Wei, arXiv:cond-mat/0403409), while its gaps are usually too narrow, and its spin splittings have had only one test against measurement (Sakano et al., arXiv:1205.3005)."}, "notes": ["The bands, and so the gap, were made self-consistent with spin–orbit coupling, with no atom moved.", "The crystal has an inversion, which with time reversal keeps every level twofold, so no band's spins are split.", "Coordinates of k are in the reciprocal axes of the conventional cell.", "The remaining notes are on the crystal's structure and ground state.", "The gap in r²SCAN+rVV10 is typically 20 to 30% too narrow, by our tests."], "structure": {"cell": {"a": 10.313, "b": 15.148, "c": 6.834, "beta": 97.14}, "sites": [["Sr", "4g", 0, 0.3716, 0], ["Ni", "2a", 0, 0, 0], ["Ni", "2c", 0, 0, 0.5], ["C", "4g", 0, 0.1208, 0], ["C", "4h", 0, 0.121, 0.5], ["C", "4i", 0.173, 0, 0.4742], ["C", "4i", 0.1732, 0, 0.9655], ["O", "4i", 0.4934, 0, 0.2514], ["O", "8j", 0.1534, 0.3193, 0.3156], ["O", "8j", 0.188, 0.3232, 0.8021], ["N", "4g", 0, 0.1975, 0], ["N", "4h", 0, 0.1978, 0.5], ["N", "4i", 0.2845, 0, 0.9508], ["N", "4i", 0.2849, 0, 0.4653], ["H", "4i", 0.4165, 0, 0.3229], ["H", "4i", 0.4297, 0, 0.6496], ["H", "8j", 0.1024, 0.2789, 0.3889], ["H", "8j", 0.1902, 0.3619, 0.4124], ["H", "8j", 0.2157, 0.2641, 0.7694], ["H", "8j", 0.2693, 0.3534, 0.8428]], "relaxed_in": "r²SCAN+rVV10", "starting_structure": "a measured one from the Crystallography Open Database"}, "values": {"r²SCAN_gap_without_the_coupling_eV": 2.15, "r²SCAN_gap_with_the_coupling_eV": 2.14, "valence_top_at": "Γ", "conduction_bottom_at": "zone-boundary point k = (0, 1, 0)", "valence_spin_splitting_meV": 0, "valence_spin_splitting_coefficient_α_eV_Å": 0, "conduction_spin_splitting_meV": 0, "conduction_spin_splitting_coefficient_α_eV_Å": 0}, "ground_state": {"method": "r²SCAN+rVV10", "program": "dft", "energy_above_hull_meV_per_atom": 178, "magnetic_order": "none"}, "notes_on_the_results": {"notes": ["Without the coupling, neither edge is a threefold level that lies clear of the other bands, so no split-off energy is given.", "The remaining notes are on the crystal's structure and ground state.", "Its volume ends 5% smaller than in the measured structure from which it began. The calculation leaves out thermal and zero-point expansion."]}, "run_times": {"this_property": ["r²SCAN single point, 2 runs (50 atoms): 8 s (24 k-points) and 18 s (80 k-points) on 16 vCPUs (AMD EPYC).", "r²SCAN single point with band energies, 2 runs (50 atoms, 24 k-points): 11 s (bands at 10 k-points) and 16 s (bands at 50 k-points) on 16 vCPUs (AMD EPYC).", "r²SCAN+SOC single point with band energies (50 atoms, 24 k-points, with a search for the band edges over many further k-points): 56 s on 16 vCPUs (AMD EPYC).", "Together these used 29 vCPU-minutes."]}}